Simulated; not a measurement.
{"formula": "Mn3TeO8", "space_group": "Cmc2_1", "property": "magnetic ground state among collinear orders", "method": {"name": "r²SCAN+U (U = 1.7 eV on Mn)", "program": "dft", "known_error": "On oxides and halides with a U in our tests, it told rightly whether a magnet has a net moment or is an antiferromagnet in 158 of 184, missed measured ordered moments by 0.3 μB on average, and gave an order to 10 of 11 that really have none. Its competing phases and elements may have used any of our builds. Put on one zero, their energies agreed within 0.13 meV per atom in nine of ten, but about one magnetic run in fifty ended in another state."}, "notes": ["The moments are spins alone, and a site's is that within a sphere whose radius is about 0.4 of its atom's shortest bond.", "A label such as Mn2 counts that element's sites, in the structure's order.", "The values with spin–orbit coupling rest on a further run, with no atom moved and the spins started along c. All the others leave it out.", "In our tests on oxides, the gap in r²SCAN with a U missed measured ones by 0.5 eV on average, and was about as often too wide as too narrow.", "With a U, an order of the d orbitals can distort a crystal far more than it really does."], "caution": "Some of these results are doubtful; see the notes after them.", "structure": {"cell": {"a": 5.747, "b": 10.486, "c": 9.171}, "sites": [["Mn", "4a", 0, 0.1738, 0], ["Mn", "8b", 0.2478, 0.4219, 0.0044], ["Te", "4a", 0, 0.3168, 0.7262], ["O", "4a", 0, 0.0084, 0.9158], ["O", "4a", 0, 0.1616, 0.6133], ["O", "4a", 0, 0.3336, 0.0969], ["O", "4a", 0, 0.4654, 0.8603], ["O", "8b", 0.2161, 0.2423, 0.8668], ["O", "8b", 0.2441, 0.3952, 0.6174]], "relaxed_in": "r²SCAN+U (U = 1.7 eV on Mn)", "starting_structure": "a calculated one from the Alexandria database"}, "values": {"magnetic_order": "antiferromagnetic", "kind_of_order_is_decided_in_this_method": true, "net_moment_μB_per_formula_unit": 0.0, "site_moments_μB": {"Mn2": [3.31, -3.31], "Mn1": [2.67, -2.67], "O1": [0.05, -0.05], "O6": [0.04, -0.04], "O5": [0.08, -0.08, 0.0]}, "with_spin_orbit": {"sizes_of_spin_moments_μB": {"Mn": {"from": 2.67, "to": 3.32}}}, "without_it_on_the_same_k_points": {"sizes_of_spin_moments_μB": {"Mn": {"from": 2.67, "to": 3.32}}}, "list_of_orders": [{"order": "the ground state's order (spins opposed in all of the Mn2–Mn2 pairs at 2.87 Å, none at 2.90 Å, all at 4.86 Å and half of the Mn1–Mn1 pairs at 5.64 Å)", "energy_meV_per_magnetic_atom": -0.3}, {"order": "parallel spins", "energy_meV_per_magnetic_atom": 0}, {"order": "spins opposed in all of the Mn2–Mn2 pairs at 2.87 Å, none at 2.90 Å, none at 4.86 Å and half of the Mn1–Mn1 pairs at 5.64 Å", "energy_meV_per_magnetic_atom": 0.9}]}, "ground_state": {"method": "r²SCAN+U", "program": "dft", "energy_above_hull_meV_per_atom": 67}, "notes_on_the_results": {"notes": ["By their coarse meshes of k-points, the list's energies can be several meV off.", "The crystal's relaxation began in space group P6_3mc with 24 atoms in the primitive cell, and didn't keep that symmetry.", "Another structure of this formula, one from OQMD in space group P1, lies 38 meV per atom below the crystal.", "Spins are opposed in all of the Mn2–Mn2 pairs at 2.85 Å and in none at 2.90 Å.", "This is the lowest state found from 24 collinear starts. The list's distances and energies, per Mn, are from rougher runs with fewer k-points, on the structure relaxed from parallel spins. With the two compared states relaxed and with the full k-points, this state lies 1.4 meV per Mn below parallel spins. The list leaves out further states, from +2.6 up.", "The electrons with a U may settle in several states, and this is the lowest that a search found in this cell. The orbitals with a U have less symmetry than the starting structure, and the atoms were free to follow."]}}